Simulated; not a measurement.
{"material": "amorphous SiO₂/largely crystalline HfO₂ with an oxide layer of 75% Lu and 25% Al", "family": "dipole layers between amorphous silica and largely crystalline hafnia", "design": {"dopant": "Al", "codopant": "Lu", "share": 75}, "added_cations_1e14_per_cm2": {"Al": 1.81, "Lu": 5.44}, "method": "Learned potentials made this structure. NEP89 quenched the two films, and PET-MAD relaxed them, and then, with every mass set to 25 u, melted the middle of the stack at 5000 K, held it at 3200 K for 4.5 ps, cooled it to 1400 K in 9 ps and then to 100 K, and relaxed it. r²SCAN at 500 eV (PAW, Γ point, dipole correction) then relaxed it for up to 12 steps, towards 0.12 eV/Å. Atoms tagged 0 stayed where the potentials put them, and those tagged 2 moved as one body. The undoped stacks' and crystalline oxides' values were calculated beforehand in the DFT code, with the same PAW files. A threshold shift is the vacuum step of a blank, which is the same stack with a layer of HfO₂, less this stack's.", "check_against_measurements": "This method missed its check: for six elements, differences between mean shifts were 0.32 V off, where 0.25 was allowed and predicting no change gives 0.44. That supports a large change's direction, and not its size. The other quantities are unchecked. Measured with Al alone, in other stacks: +40 mV for each 10¹⁴/cm² (Suarez-Segovia et al., IEEE Electron Device Letters), and +0.12 V for 0.56 nm of its oxide (Zheng et al., IEEE Transactions on Electron Devices, 2022). No measured shift was compared for Lu.", "limits": "There is no silicon channel, gate metal or fixed charge, and the layer was put at the interface by hand. The potentials have no explicit long-range electrostatics. PET-MAD's energies favour large dipoles more than r²SCAN's do, so it probably exaggerates differences between layers. The slab's free faces can set its gap. The melt's height is fixed by an assumed volume for each oxide, which the added thickness mostly repeats.", "note": "This is one small glass. Its step scatters from glass to glass by 0.6 to 1.2 V, depending on the layer, so only the mean of many is a prediction. A state's shares are as the DFT code divides it among the atoms, and another division would give other shares.", "zero_of_the_shifts": "The blank only adds HfO₂ to HfO₂, which should shift nothing, yet its vacuum step lies 0.26 ± 0.05 V from that of the stack with no layer, for an unknown cause. So the zero of these shifts is unsure by about that much, and those from the blank were mostly more negative than the measured ones. This layer's mean shift is negative from the blank and positive from the stack with no layer, so the calculation doesn't show which way it moves a threshold.", "threshold_shift_of_all_cells_V": {"mean": -0.116, "standard_error": 0.075, "cells": 128, "mean_from_the_stack_with_no_layer": 0.149}, "r2SCAN": {"vacuum_step_hafnia_less_silica_eV": -1.39, "slab_gap_eV": 4.457, "highest_filled_state_shares": {"O": 0.89, "Si": 0.03, "Hf": 0.0, "Lu": 0.08, "Al": 0.0}, "lowest_empty_state_shares": {"O": 0.44, "Si": 0.0, "Hf": 0.54, "Lu": 0.01, "Al": 0.0}, "threshold_shift_V": -0.195, "largest_force_left_eV_per_angstrom": 0.1, "dopants": {"Al": {"effective_coordination_number": 3.98, "oxygen_bond_angstrom": 1.764, "share_of_its_oxygens_on_Si": 0.5, "share_of_its_oxygens_on_Hf": 0.5}, "Lu": {"effective_coordination_number": 5.63, "oxygen_bond_angstrom": 2.232, "share_of_its_oxygens_on_Si": 0.41, "share_of_its_oxygens_on_Hf": 0.69}}, "Si_O_Si_bridges": 40, "oxygens_on_one_Si": 16, "O_O_bonds": 0}, "structure_from_the_learned_potentials": {"cell_angstrom": [10.5, 10.5, 29.0], "elements": "O O Si O O O O Si O O O Si O O O Si O Si Si O O O O O O O Si O Si Si O O O Si O O Si O Si O Si O O O O Si O O Si O Si O O O O Si O O Si O O Si Si O O Si Si O Si Si O O O Hf O Hf O Hf Hf Hf Hf Hf O O O O O Hf O O O O O O O Hf O Hf O Hf O Hf O O Hf O Hf O Hf O O O Hf O O O O Hf O O O O O Hf O Hf Hf O O O Hf O Hf O O O O Hf O Hf O O O O Lu Lu O O O O O Lu Lu O O O Al Lu O Al O Lu O O", "tags": "01110110011110011111010011011001010100000110011000001100011110110000110111122212122222121112121122212221112212111122212212121121121111112222212111111111111111111111", "positions_angstrom": [[8.967, 6.445, 8.269], [7.297, 0.888, 12.894], [1.487, 4.528, 11.921], [4.924, 7.056, 9.61], [9.405, 0.626, 8.156], [8.676, 6.032, 12.568], [9.239, 4.778, 10.367], [9.169, 3.607, 6.4], [5.308, 5.463, 5.442], [9.76, 0.24, 12.715], [4.466, 5.95, 15.42], [7.601, 7.211, 12.009], [3.665, 7.599, 11.754], [7.286, 8.563, 8.033], [1.901, 3.538, 7.682], [8.245, 10.262, 12.203], [5.446, 9.513, 10.763], [2.054, 4.372, 9.073], [9.614, 10.32, 9.53], [3.109, 9.242, 9.769], [4.008, 9.13, 7.522], [3.66, 4.73, 9.275], [6.119, 5.39, 7.874], [0.86, 5.498, 8.943], [3.923, 0.959, 11.707], [4.21, 0.971, 15.113], [3.455, 10.267, 8.518], [5.486, 3.015, 13.091], [0.752, 0.081, 11.913], [6.698, 5.622, 6.322], [3.082, 10.198, 5.36], [8.372, 10.449, 10.582], [2.336, 0.606, 7.694], [5.153, 1.864, 16.087], [7.866, 4.524, 5.975], [0.01, 3.967, 12.55], [9.377, 0.523, 6.529], [7.292, 7.122, 5.967], [1.704, 3.716, 6.08], [3.676, 7.601, 5.227], [1.979, 0.696, 6.099], [0.451, 0.274, 10.327], [6.18, 6.676, 12.508], [3.804, 6.419, 7.406], [4.608, 0.813, 9.04], [9.396, 9.832, 16.177], [6.235, 1.78, 10.807], [8.884, 2.026, 6.076], [8.414, 7.812, 8.944], [9.402, 3.874, 7.986], [4.685, 5.792, 8.598], [0.396, 0.261, 5.951], [1.693, 3.7, 10.511], [2.791, 4.227, 12.862], [2.661, 4.949, 5.517], [9.754, 5.168, 8.89], [0.123, 4.007, 5.718], [1.297, 6.114, 11.728], [6.694, 2.328, 12.286], [3.437, 8.728, 16.294], [7.798, 7.378, 10.393], [7.172, 8.71, 6.399], [9.055, 4.561, 11.947], [9.237, 0.729, 15.353], [8.358, 9.813, 6.03], [4.127, 9.036, 5.906], [3.829, 6.07, 5.824], [2.122, 2.226, 5.523], [4.329, 8.336, 10.455], [5.051, 0.655, 10.624], [5.762, 9.239, 5.733], [9.715, 8.752, 9.135], [8.904, 9.862, 17.842], [8.267, 3.148, 16.513], [5.484, 4.558, 18.014], [3.881, 9.443, 22.239], [0.379, 5.562, 23.719], [2.128, 1.606, 23.342], [4.067, 8.676, 18.273], [7.376, 4.199, 22.249], [5.847, 5.616, 19.675], [2.129, 6.858, 23.347], [9.119, 5.609, 21.767], [7.381, 8.007, 23.773], [9.117, 0.358, 21.756], [0.379, 8.004, 23.769], [3.983, 9.624, 20.098], [0.378, 4.196, 22.244], [9.309, 2.012, 17.872], [0.302, 1.788, 19.935], [2.294, 9.824, 18.251], [5.632, 8.328, 21.958], [1.38, 1.385, 12.62], [2.128, 5.608, 21.763], [4.782, 1.451, 17.634], [9.096, 5.759, 19.595], [7.376, 2.754, 23.771], [7.378, 9.445, 22.239], [9.125, 3.082, 21.955], [10.365, 1.909, 14.133], [9.128, 8.328, 21.955], [0.378, 9.444, 22.24], [7.373, 0.312, 23.713], [7.444, 6.966, 19.997], [7.341, 8.41, 18.581], [0.319, 9.754, 20.009], [9.124, 1.608, 23.341], [5.627, 3.082, 21.957], [2.044, 0.665, 19.715], [5.63, 5.611, 21.765], [1.938, 1.875, 17.937], [4.522, 3.384, 15.976], [0.38, 3.169, 18.443], [7.3, 4.957, 16.027], [3.88, 0.309, 23.712], [2.13, 3.079, 21.952], [0.379, 2.752, 23.764], [9.021, 0.692, 19.558], [5.626, 0.359, 21.753], [3.879, 8.003, 23.769], [7.452, 4.473, 20.088], [2.129, 8.329, 21.955], [8.926, 7.187, 18.013], [5.63, 6.858, 23.352], [3.82, 1.786, 19.929], [2.68, 6.958, 15.908], [5.627, 1.605, 23.342], [1.968, 4.484, 18.083], [3.881, 4.771, 20.076], [0.371, 0.311, 23.712], [5.56, 0.701, 19.585], [8.704, 8.456, 15.671], [1.994, 5.73, 19.654], [7.516, 9.66, 20.11], [9.535, 3.468, 15.096], [7.26, 1.651, 19.596], [7.376, 5.562, 23.729], [9.128, 6.859, 23.351], [3.876, 2.751, 23.771], [3.879, 4.195, 22.246], [2.126, 0.356, 21.759], [0.317, 4.407, 20.099], [3.879, 5.561, 23.721], [5.543, 7.242, 18.412], [3.752, 3.265, 18.312], [0.533, 8.415, 18.252], [2.557, 7.053, 13.964], [1.515, 1.869, 15.086], [1.288, 9.137, 12.289], [0.346, 6.89, 19.75], [7.988, 8.712, 12.595], [2.35, 0.344, 16.298], [4.379, 5.897, 13.202], [0.756, 6.806, 16.38], [7.99, 3.365, 12.232], [0.514, 9.66, 16.343], [1.996, 7.584, 12.362], [3.457, 2.114, 13.339], [6.747, 2.007, 15.952], [5.548, 4.836, 16.271], [2.706, 7.131, 18.365], [9.181, 6.387, 16.075], [5.823, 9.734, 18.113], [9.406, 4.603, 17.792]]}, "structure_after_r2SCAN": {"cell_angstrom": [10.5, 10.5, 29.0], "elements": "O O Si O O O O Si O O O Si O O O Si O Si Si O O O O O O O Si O Si Si O O O Si O O Si O Si O Si O O O O Si O O Si O Si O O O O Si O O Si O O Si Si O O Si Si O Si Si O O O Hf O Hf O Hf Hf Hf Hf Hf O O O O O Hf O O O O O O O Hf O Hf O Hf O Hf O O Hf O Hf O Hf O O O Hf O O O O Hf O O O O O Hf O Hf Hf O O O Hf O Hf O O O O Hf O Hf O O O O Lu Lu O O O O O Lu Lu O O O Al Lu O Al O Lu O O", "tags": "01110110011110011111010011011001010100000110011000001100011110110000110111122212122222121112121122212221112212111122212212121121121111112222212111111111111111111111", "positions_angstrom": [[8.967, 6.445, 8.269], [7.353, 0.908, 12.884], [1.543, 4.577, 11.901], [4.947, 7.057, 9.596], [9.405, 0.626, 8.156], [8.758, 6.062, 12.562], [9.249, 4.78, 10.364], [9.169, 3.607, 6.4], [5.308, 5.463, 5.442], [9.842, 0.29, 12.686], [4.69, 6.053, 15.377], [7.684, 7.246, 12.013], [3.738, 7.615, 11.741], [7.286, 8.563, 8.033], [1.901, 3.538, 7.682], [8.324, 10.296, 12.206], [5.505, 9.508, 10.716], [2.057, 4.379, 9.066], [9.641, 10.314, 9.519], [3.13, 9.238, 9.771], [4.008, 9.13, 7.522], [3.661, 4.734, 9.275], [6.119, 5.39, 7.874], [0.86, 5.498, 8.943], [4.017, 0.935, 11.704], [4.465, 1.101, 15.024], [3.455, 10.267, 8.518], [5.556, 3.076, 13.011], [0.819, 0.107, 11.868], [6.698, 5.622, 6.322], [3.082, 10.198, 5.36], [8.419, 10.467, 10.585], [2.336, 0.606, 7.694], [5.43, 1.987, 15.981], [7.866, 4.524, 5.975], [0.076, 4.007, 12.535], [9.377, 0.523, 6.529], [7.292, 7.122, 5.967], [1.704, 3.716, 6.08], [3.676, 7.601, 5.227], [1.979, 0.696, 6.099], [0.5, 0.257, 10.283], [6.269, 6.712, 12.516], [3.804, 6.419, 7.406], [4.608, 0.813, 9.04], [9.698, 9.936, 16.102], [6.304, 1.778, 10.772], [8.884, 2.026, 6.076], [8.414, 7.812, 8.944], [9.402, 3.874, 7.986], [4.685, 5.792, 8.598], [0.396, 0.261, 5.951], [1.71, 3.717, 10.509], [2.849, 4.266, 12.83], [2.661, 4.949, 5.517], [9.754, 5.168, 8.89], [0.123, 4.007, 5.718], [1.355, 6.163, 11.731], [6.763, 2.339, 12.249], [3.717, 8.861, 16.198], [7.821, 7.392, 10.397], [7.172, 8.71, 6.399], [9.108, 4.583, 11.945], [9.477, 0.82, 15.292], [8.358, 9.813, 6.03], [4.127, 9.036, 5.906], [3.829, 6.07, 5.824], [2.122, 2.226, 5.523], [4.373, 8.348, 10.432], [5.12, 0.648, 10.597], [5.762, 9.239, 5.733], [9.72, 8.748, 9.124], [9.232, 9.982, 17.767], [8.53, 3.302, 16.48], [5.826, 4.684, 17.921], [4.22, 9.612, 22.141], [0.719, 5.731, 23.621], [2.468, 1.776, 23.245], [4.396, 8.832, 18.156], [7.716, 4.368, 22.151], [6.177, 5.755, 19.58], [2.469, 7.028, 23.249], [9.459, 5.778, 21.67], [7.721, 8.176, 23.676], [9.456, 0.528, 21.658], [0.718, 8.174, 23.672], [4.333, 9.763, 19.998], [0.718, 4.365, 22.147], [9.632, 2.146, 17.786], [0.632, 1.952, 19.842], [2.61, 9.961, 18.185], [5.971, 8.498, 21.86], [1.464, 1.434, 12.511], [2.467, 5.777, 21.666], [5.064, 1.549, 17.526], [9.423, 5.915, 19.51], [7.716, 2.923, 23.674], [7.718, 9.614, 22.142], [9.465, 3.252, 21.858], [10.555, 1.992, 14.062], [9.467, 8.498, 21.857], [0.717, 9.613, 22.143], [7.713, 0.481, 23.616], [7.766, 7.117, 19.925], [7.654, 8.548, 18.511], [0.645, 9.919, 19.928], [9.464, 1.778, 23.244], [5.966, 3.252, 21.86], [2.367, 0.827, 19.621], [5.97, 5.78, 21.668], [2.252, 2.021, 17.834], [4.794, 3.51, 15.918], [0.695, 3.317, 18.341], [7.581, 5.103, 15.938], [4.22, 0.478, 23.614], [2.47, 3.249, 21.855], [0.718, 2.921, 23.667], [9.344, 0.849, 19.46], [5.965, 0.529, 21.656], [4.219, 8.173, 23.672], [7.789, 4.624, 19.993], [2.468, 8.498, 21.857], [9.232, 7.325, 17.942], [5.97, 7.027, 23.254], [4.144, 1.937, 19.835], [2.938, 7.077, 15.893], [5.966, 1.774, 23.244], [2.291, 4.633, 17.974], [4.21, 4.924, 19.977], [0.71, 0.481, 23.614], [5.881, 0.834, 19.479], [9.012, 8.566, 15.593], [2.325, 5.872, 19.552], [7.837, 9.822, 20.02], [9.802, 3.562, 15.069], [7.575, 1.797, 19.464], [7.715, 5.731, 23.632], [9.467, 7.029, 23.253], [4.215, 2.921, 23.674], [4.218, 4.365, 22.148], [2.465, 0.526, 21.662], [0.657, 4.557, 19.998], [4.218, 5.731, 23.623], [5.854, 7.383, 18.346], [4.071, 3.401, 18.216], [0.841, 8.566, 18.18], [2.678, 7.087, 13.958], [1.752, 1.926, 14.954], [1.363, 9.173, 12.283], [0.683, 7.035, 19.658], [8.08, 8.74, 12.6], [2.656, 0.473, 16.235], [4.466, 5.931, 13.162], [1.029, 6.932, 16.384], [8.068, 3.368, 12.231], [0.817, 9.788, 16.255], [2.081, 7.622, 12.369], [3.542, 2.16, 13.28], [7.022, 2.167, 15.858], [5.833, 4.962, 16.179], [3.047, 7.272, 18.273], [9.471, 6.51, 16.01], [6.156, 9.869, 18.005], [9.699, 4.741, 17.721]]}, "run_times": ["melt and quench of 2 cells with the learned potential PET-MAD, 64 runs (164 atoms): 2,341 to 5,345 s each on 4 vCPUs (AMD EPYC, Intel Xeon).", "r²SCAN relaxation, 128 runs (164 atoms): 129 to 1,800 s each on 16 vCPUs (AMD EPYC, Intel Xeon).", "HSE06 single point, 4 runs (164 atoms): 453 to 1,175 s each on 16 vCPUs (AMD EPYC, Intel Xeon)."]}